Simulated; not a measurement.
{"material": "Pnma PtSi(100) on Cmce CoGe₂(110)", "family": "joints between two conductors", "design": {"substrate": "CoGe2", "film": "PtSi", "fit": 1}, "method": "One abrupt interface between two stoichiometric slabs in vacuum, at 0 K, with the film strained to the substrate. Indices are on the axes of each space group's standard setting. Each crystal was relaxed beforehand in r²SCAN+rVV10 in VASP. The learned potential PET-MAD ranked its faces and endings, and with D3 chose the arrangement, and but for magnetic metals and some other magnets set the film's thinning and inner displacements and each slab's far face, which DFT holds as they are. r²SCAN+rVV10 in our DFT code (PAW, 480 eV, dipole correction) relaxed up to 6 Å on each side of the interface, and the same atoms of each slab alone, for up to three pairs of endings. The values are those of the pair with the highest work of separation less the cost of its two cuts, which is the potential's less what the bare slabs gain in DFT.", "check_against_measurements": {"summary": "The works were compared with published values for 30 pairs. The 6 pairs of solid elements, whose values rest on estimated surface energies, were 0.27 J/m² off (root mean square), but the 24 of a metal on a carbide, nitride or boride, mostly measured as liquid drops and then raised by 28% (the median by which the solid metals' calculated surface energies exceed their liquids' measured surface tensions), were 1.3 J/m² too high on average, and their differences hardly beat predicting none (1.15 against 1.26 J/m²). The work functions of 41 faces, nearly all of elements, were 0.31 eV off, and 0.11 eV too low on average. Works between other compounds, and the distance, are unchecked. About a fifth of the library was added after this comparison: most of its magnets, ordered alloys and semimetals, every crystal of over 24 atoms, and those with Pr, Nd or a noble gas.", "properties": {"work of separation": {"bar": "missed, with an error in a change of 1.18 J/m², against a bar of 0.45 and 1.44 for predicting no change", "least_change_taken_as_resolved": "1.45 J/m²"}, "contact potential": {"bar": "missed, with an error in a change of 0.41 eV, against a bar of 0.30 and 0.82 for predicting no change", "least_change_taken_as_resolved": "0.45 eV"}}}, "warnings": ["Nothing tests how far the two crystals would react in time, or whether this interface could be grown. Other faces, endings or oxygen contents can give very different values."], "caution": "Some of these results are doubtful; see the notes after them.", "substrate": {"formula": "CoGe2", "space_group": "Cmce", "lattice_lengths_A": [10.748, 5.582, 5.584], "face": "(110)", "cells_in_the_ending": 1, "outer_planes_before_relaxing": "Co, Ge₂ at 0.6 Å, CoGe at 1.3 Å, CoGe at 2.4 Å", "on_the_relaxed_bare_face": "each element's outermost atom lies at a depth of 0.0 Å for Co and 0.1 Å for Ge", "bare_work_function_eV": 4.67}, "film": {"formula": "PtSi", "space_group": "Pnma", "lattice_lengths_A": [5.611, 3.606, 5.932], "face": "(100)", "cells_in_the_ending": 1, "outer_planes_before_relaxing": "Si, Pt₂ at 1.0 Å, Si at 2.0 Å, Si at 2.8 Å", "on_the_relaxed_bare_face": "each element's outermost atom lies at a depth of 0.0 Å for Si and 0.8 Å for Pt", "note": "The lattice lengths are the unstrained crystal's, and the bare levels the strained film's.", "bare_work_function_eV": 5.05}, "fit": "3 cells of PtSi(100) on 2 of CoGe₂(110), with [001] along [1-10], in 67.6 Å² and 120 atoms; the film is strained by +3.2% and +2.1% in the plane and −2.6% along its normal", "values": {"work_of_separation_J_per_m2": 2.97, "shortest_distance_across_A": 2.25, "contact_potential_eV": 0.38}, "standard_errors": {}, "definitions": {"work_of_separation_J_per_m2": "The energy to part the interface into two relaxed slabs, with the film still strained.", "shortest_distance_across_A": "The shortest distance between an atom of the substrate and one of the film.", "contact_potential_eV": "The film's work function less the substrate's, on the bare faces that join."}, "search": ["the learned potential PET-MAD, with D3's dispersion, relaxed 48 placings of 3 pairs of endings, and has a work of separation of 2.99 J/m² for this one", "CoGe₂ ends, before relaxing and in one cell of its face, in Co, Ge₂ at 0.6 Å, CoGe at 1.3 Å, CoGe at 2.4 Å", "PtSi ends, before relaxing and in one cell of its face, in Si, Pt₂ at 1.0 Å, Si at 2.0 Å, Si at 2.8 Å"], "other_endings": ["in the same DFT with CoGe₂ ending in CoGe, Ge₂ at 0.8 Å, CoGe at 1.5 Å, CoGe at 2.6 Å, which ranks 0.36 J/m² behind: contact potential +0.35 eV and work of separation 2.47 J/m², with a bare work function of 4.70 eV for CoGe₂ and Si–Co nearest across (its joined cell's furthest atom, of Ge, moved 0.37 Å)", "in the same DFT with CoGe₂ ending in Ge, CoGe at 1.0 Å, Ge₂ at 1.7 Å, CoGe at 2.4 Å, which ranks 0.41 J/m² behind: contact potential +0.41 eV and work of separation 2.56 J/m², with a bare work function of 4.64 eV for CoGe₂ and Si–Co nearest across (its joined cell's furthest atom, of Ge, moved 0.63 Å)"], "bonding": "shortest distance across 2.25 Å (Si–Co, the film's atom first); contacts within 1.17 times their covalent radii and 0.7 Å of both atoms' shortest: Si–Co 8.9 per nm² at 2.25–2.51 Å, Si–Ge 3.0 per nm² at 2.32–2.47 Å, Pt–Ge 8.9 per nm² at 2.46–2.80 Å, Pt–Co 7.4 per nm² at 2.65–2.83 Å", "structure": {"cell_A": [[0.0, 6.056, 0.0], [-11.168, 0.0, 0.0], [0.0, 0.0, 38.4]], "symbols": "Ge Ge Co Ge Ge Co Ge Ge Co Ge Ge Co Ge Ge Co Ge Ge Co Ge Ge Co Ge Ge Co Ge Ge Co Ge Ge Co Ge Ge Co Ge Ge Co Ge Ge Co Ge Ge Co Ge Ge Co Ge Ge Co Ge Ge Co Ge Ge Co Ge Ge Co Ge Ge Co Si Pt Pt Si Si Pt Pt Si Si Pt Pt Si Si Pt Pt Si Si Pt Pt Si Si Pt Pt Si Si Pt Pt Si Si Pt Pt Si Si Pt Pt Si Si Pt Pt Si Si Pt Pt Si Si Pt Pt Si Si Pt Pt Si Si Pt Pt Si Si Pt Pt Si", "substrate_atoms": 60, "positions_from_the_learned_potential_A": [[-4.13, 0.25, 6.55], [-1.66, 0.58, 7.13], [-5.54, 2.07, 7.54], [-4.16, 3.97, 7.87], [-1.39, 3.94, 7.96], [-5.58, 5.83, 8.64], [-3.67, 1.33, 8.82], [-0.88, 1.8, 9.69], [-2.79, 3.31, 9.9], [-4.19, 5.18, 10.45], [-1.4, 5.2, 10.47], [-2.78, 1.06, 11.06], [-4.7, 2.6, 11.27], [-1.91, 3.07, 12.16], [-5.58, 4.6, 12.36], [-4.19, 0.45, 12.94], [-1.4, 0.46, 12.95], [-5.57, 2.36, 13.53], [-3.65, 3.88, 13.75], [-0.89, 4.34, 14.78], [-2.84, 5.88, 14.82], [-4.19, 1.75, 15.4], [-1.39, 1.7, 15.4], [-2.75, 3.62, 16.12], [-4.77, 5.2, 16.22], [-2.25, 5.82, 17.11], [-5.57, 1.19, 17.31], [-4.32, 3.13, 17.85], [-1.6, 2.65, 18.05], [-5.84, 5.11, 18.65], [-9.72, 0.25, 6.55], [-7.25, 0.58, 7.13], [-11.12, 2.07, 7.54], [-9.75, 3.97, 7.87], [-6.97, 3.94, 7.96], [-11.17, 5.83, 8.64], [-9.26, 1.33, 8.82], [-6.46, 1.8, 9.69], [-8.37, 3.31, 9.9], [-9.77, 5.18, 10.45], [-6.98, 5.2, 10.47], [-8.37, 1.06, 11.06], [-10.28, 2.6, 11.27], [-7.49, 3.07, 12.16], [0.0, 4.6, 12.36], [-9.77, 0.45, 12.94], [-6.98, 0.46, 12.95], [-11.17, 2.37, 13.55], [-9.26, 3.88, 13.72], [-6.46, 4.35, 14.61], [-8.35, 5.88, 14.78], [-9.74, 1.77, 15.4], [-6.97, 1.76, 15.38], [-8.31, 3.62, 16.01], [-10.1, 5.3, 16.18], [-7.49, 5.73, 16.98], [-0.0, 1.08, 17.24], [-9.84, 3.01, 17.87], [-6.97, 3.06, 17.89], [-0.45, 4.56, 17.63], [-6.01, 5.12, 31.85], [-7.87, 3.85, 31.06], [-6.01, 1.33, 30.98], [-7.87, 0.11, 30.15], [-6.01, 3.17, 29.38], [-7.87, 4.54, 28.29], [-6.01, 0.87, 28.22], [-7.87, 2.2, 27.35], [-6.0, 5.16, 26.56], [-7.87, 3.86, 25.57], [-6.0, 1.45, 25.54], [-7.87, 0.15, 24.54], [-5.99, 3.14, 23.8], [-7.8, 4.47, 22.83], [-5.96, 0.81, 22.76], [-7.86, 2.15, 21.78], [-5.99, 5.17, 20.99], [-7.94, 3.89, 20.08], [-6.29, 1.46, 19.99], [-8.06, 0.11, 19.19], [-9.73, 5.12, 31.85], [-0.43, 3.85, 31.06], [-9.73, 1.33, 30.98], [-0.42, 0.11, 30.15], [-9.73, 3.17, 29.38], [-0.43, 4.54, 28.29], [-9.74, 0.87, 28.22], [-0.43, 2.2, 27.35], [-9.73, 5.16, 26.56], [-0.42, 3.86, 25.57], [-9.73, 1.45, 25.54], [-0.42, 0.15, 24.54], [-9.69, 3.16, 23.81], [-0.38, 4.48, 22.87], [-9.68, 0.83, 22.76], [-0.41, 2.14, 21.84], [-9.77, 5.18, 21.04], [-0.51, 3.91, 20.2], [-9.84, 1.51, 19.94], [-0.49, 0.1, 19.22], [-2.29, 5.12, 31.85], [-4.15, 3.85, 31.06], [-2.29, 1.33, 30.98], [-4.15, 0.11, 30.15], [-2.28, 3.17, 29.38], [-4.15, 4.54, 28.29], [-2.29, 0.87, 28.22], [-4.15, 2.2, 27.35], [-2.28, 5.16, 26.56], [-4.14, 3.86, 25.57], [-2.28, 1.45, 25.54], [-4.14, 0.15, 24.54], [-2.26, 3.16, 23.82], [-4.11, 4.47, 22.88], [-2.25, 0.82, 22.85], [-4.15, 2.12, 21.83], [-2.35, 5.22, 21.06], [-4.12, 3.83, 20.2], [-2.34, 1.49, 20.15], [-3.97, 0.35, 18.76]], "relaxed_positions_A": [[-4.13, 0.25, 6.55], [-1.66, 0.58, 7.13], [-5.54, 2.07, 7.54], [-4.16, 3.97, 7.87], [-1.39, 3.94, 7.96], [-5.58, 5.83, 8.64], [-3.67, 1.33, 8.82], [-0.88, 1.8, 9.69], [-2.79, 3.31, 9.9], [-4.19, 5.18, 10.45], [-1.4, 5.2, 10.47], [-2.78, 1.06, 11.06], [-4.7, 2.6, 11.27], [-1.91, 3.07, 12.16], [-5.58, 4.6, 12.36], [-4.19, 0.45, 12.94], [-1.4, 0.46, 12.95], [-5.55, 2.37, 13.54], [-3.65, 3.89, 13.75], [-0.93, 4.31, 14.79], [-2.84, 5.85, 14.84], [-4.2, 1.74, 15.42], [-1.4, 1.67, 15.41], [-2.77, 3.6, 16.18], [-4.74, 5.21, 16.21], [-2.24, 5.79, 17.13], [-5.61, 1.19, 17.34], [-4.35, 3.14, 17.88], [-1.58, 2.61, 18.06], [-5.8, 5.08, 18.71], [-9.72, 0.25, 6.55], [-7.25, 0.58, 7.13], [-11.12, 2.07, 7.54], [-9.75, 3.97, 7.87], [-6.97, 3.94, 7.96], [-11.17, 5.83, 8.64], [-9.26, 1.33, 8.82], [-6.46, 1.8, 9.69], [-8.37, 3.31, 9.9], [-9.77, 5.18, 10.45], [-6.98, 5.2, 10.47], [-8.37, 1.06, 11.06], [-10.28, 2.6, 11.27], [-7.49, 3.07, 12.16], [0.0, 4.6, 12.36], [-9.77, 0.45, 12.94], [-6.98, 0.46, 12.95], [-11.17, 2.39, 13.57], [-9.27, 3.87, 13.74], [-6.46, 4.34, 14.62], [-8.37, 5.86, 14.81], [-9.75, 1.75, 15.41], [-6.97, 1.74, 15.38], [-8.31, 3.62, 16.06], [-10.08, 5.25, 16.25], [-7.47, 5.7, 17.01], [0.0, 1.04, 17.25], [-9.86, 2.96, 17.89], [-6.99, 3.05, 17.92], [-0.46, 4.53, 17.67], [-5.99, 5.1, 31.88], [-7.85, 3.83, 31.09], [-5.99, 1.31, 31.01], [-7.85, 0.09, 30.19], [-5.99, 3.15, 29.42], [-7.85, 4.52, 28.33], [-5.99, 0.85, 28.25], [-7.85, 2.18, 27.38], [-5.98, 5.15, 26.59], [-7.85, 3.84, 25.6], [-5.98, 1.43, 25.57], [-7.84, 0.13, 24.58], [-5.95, 3.12, 23.82], [-7.77, 4.46, 22.89], [-5.92, 0.76, 22.81], [-7.83, 2.1, 21.84], [-5.95, 5.12, 21.03], [-7.88, 3.83, 20.16], [-6.25, 1.38, 20.05], [-8.04, 0.05, 19.23], [-9.71, 5.1, 31.88], [-0.41, 3.83, 31.09], [-9.71, 1.31, 31.01], [-0.4, 0.09, 30.19], [-9.71, 3.15, 29.42], [-0.41, 4.52, 28.33], [-9.72, 0.85, 28.25], [-0.41, 2.18, 27.38], [-9.71, 5.15, 26.59], [-0.4, 3.84, 25.6], [-9.71, 1.43, 25.57], [-0.4, 0.13, 24.58], [-9.65, 3.14, 23.84], [-0.33, 4.45, 22.92], [-9.66, 0.78, 22.8], [-0.37, 2.11, 21.85], [-9.74, 5.15, 21.05], [-0.49, 3.89, 20.25], [-9.78, 1.5, 19.98], [-0.47, 0.09, 19.25], [-2.27, 5.1, 31.88], [-4.13, 3.83, 31.09], [-2.27, 1.31, 31.01], [-4.13, 0.09, 30.19], [-2.26, 3.15, 29.42], [-4.13, 4.52, 28.33], [-2.27, 0.85, 28.25], [-4.13, 2.18, 27.38], [-2.26, 5.15, 26.59], [-4.12, 3.84, 25.6], [-2.26, 1.43, 25.57], [-4.12, 0.13, 24.58], [-2.22, 3.14, 23.85], [-4.07, 4.45, 22.92], [-2.2, 0.77, 22.88], [-4.1, 2.07, 21.91], [-2.35, 5.19, 21.04], [-4.11, 3.74, 20.26], [-2.34, 1.47, 20.18], [-3.99, 0.42, 18.75]], "largest_force_eV_per_A": 0.044}, "notes_on_the_results": {"warnings": ["Alone, the slab of CoGe₂ has rearranged, moving an atom of Co by 2.6 Å. Its bare levels are that slab's, and the work is measured against it."]}, "run_times": ["structure search with the learned potential PET-MAD and D3 (120 atoms): 308 s on 16 vCPUs (AMD EPYC).", "r²SCAN+rVV10 relaxation of a slab in our DFT code, 7 runs (60 to 120 atoms): 78 to 529 s each on 16 vCPUs (AMD EPYC, Intel Xeon).", "r²SCAN+rVV10 single point of a slab in our DFT code, 7 runs (60 to 120 atoms): 91 to 390 s each on 16 vCPUs (AMD EPYC, Intel Xeon)."]}